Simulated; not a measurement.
{"formula": "ScSI", "space_group": "Pmmn", "property": "relaxed structure and ground state", "method": {"name": "revPBE", "program": "dft", "in_general": "The crystal is relaxed with density functional theory in a plane-wave PAW code, using revPBE, a GGA functional, with spin. DFT starts from a learned potential's guess (PET-MAD or PET-OMat) where that lies near the starting structure, and from the starting structure too where the guess goes far. A few collinear magnetic orders are tried wherever a moment survives, and the relaxation keeps the starting symmetry unless such an order lowers it. All this is at 0 K, for perfectly ordered crystals, without zero-point energy, spin–orbit coupling, a Hubbard U or long-range dispersion forces.", "caveats": ["Spin–orbit coupling, which is left out, may narrow this gap. In our tests on 207 iodides, pooled over methods from PBE and r²SCAN to hybrids and G₀W₀, it took 0.2 eV off the gap in the median, and up to 0.5."]}, "structure": {"origin_choice": 2, "cell": {"a": 3.966, "b": 5.138, "c": 11.964}, "sites": [["Sc", "2a", 0.25, 0.25, 0.086], ["S", "2b", 0.25, 0.75, 0.0545], ["I", "2b", 0.25, 0.75, 0.7345]], "relaxed_in": "revPBE", "starting_structure": "a calculated one, made by putting other elements into a structure from the Materials Project or the Crystallography Open Database and relaxing it with the learned potential PET-OMat", "before_relaxation": {"space_group": "Pmmn", "origin_choice": 2, "cell": {"a": 3.927, "b": 5.105, "c": 10.147}, "sites": [["Sc", "2a", 0.25, 0.25, 0.0992], ["S", "2b", 0.25, 0.75, 0.0671], ["I", "2b", 0.25, 0.75, 0.6909]]}}, "values": {"volume_Å3_per_atom": 40.64, "density_g_per_cm3": 2.78, "formation_energy_eV_per_atom": -1.629, "band_gap_eV": 1.88, "least_direct_gap_eV": 1.88, "magnetic_order": "none"}, "notes_on_the_results": {"notes": ["Relaxed ScSI: space group Pmmn, 6 atoms in the primitive cell, 40.64 Å³ per atom, 2.78 g/cm³", "Neighbours: Sc has 4 S at 2.60 Å and 2 I at 2.92 Å [ScS₄I₂ octahedron, angles 85 to 99°]. S has 4 Sc at 2.60 Å. I has 2 Sc at 2.92 Å (85° apart). The shortest Sc–Sc distance is 3.84 Å.", "The strongest bonds, judged by their lengths, form layers, and the shortest contact between those is I–I at 6.48 Å.", "DFT ends in this structure both from the starting structure and from a learned potential's guess.", "Formation energy: −1.629 eV per atom, from hcp Sc (space group P6_3/mmc, ferromagnetic in revPBE, unlike the real metal), orthorhombic S₈ (space group Fddd) and solid I₂ (space group Cmce).", "Magnetism: no moments survive from a start with parallel spins.", "Band gap (revPBE): 1.88 eV, direct, at Γ. The conduction bands are as low at the zone-boundary point k = (0, 0, 0.5), to within 0.01 eV. Spin–orbit coupling, which is left out, may narrow this gap. In our tests on 207 iodides, pooled over methods from PBE and r²SCAN to hybrids and G₀W₀, it took 0.2 eV off the gap in the median, and up to 0.5. Here k is in the reciprocal axes of the conventional cell."]}, "run_times": {"this_calculation": ["revPBE single point, 2 runs (6 atoms, 48 k-points, spin-polarised): 4 to 13 s each on 4 vCPUs.", "revPBE relaxation, 6 runs (6 atoms): from 4 s (24 k-points, 2 steps) to 19 s (48 k-points, 12 steps) on 4 vCPUs, summing to 56 s.", "revPBE single point with band energies, 2 runs (6 atoms, 40 k-points): 4 s (bands at 22 k-points) and 7 s (bands at 80 k-points) on 4 vCPUs (AMD EPYC).", "Together these used 5.6 vCPU-minutes."]}}